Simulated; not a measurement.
{"molecule": "As(NMe2)2", "what": "The cross section and rate for the ionisation of bis(dimethylamido)arsenic by electrons, with its polarisability, in the gas", "formula": "C4H12AsN2", "ligands": {"NMe2": "dimethylamido"}, "about": "Each species is calculated as one molecule in vacuum, in its lowest form found. Molecules are chosen to fill series, and some have never been made.", "series": ["The ions of M(NMe2)2, in the gas", "The ions of AsX2, in the gas", "The ions of AsH₂₋ₙ(NMe2)ₙ, in the gas", "The ions of As(NMe2)ₙ, in the gas"], "method": {"structure": "The lowest form found of the neutral, a doublet, from starts that the learned potential OrbMol-v2 proposed. It was relaxed in ωB97X-D3(BJ), in PySCF.", "cross_section": "The binary-encounter-Bethe (BEB) model of Kim and Rudd (Phys. Rev. A 50, 3954), a formula with no fitted constant, on the binding and kinetic energies of Hartree–Fock orbitals from PySCF 2.15.1. Those are in def2-TZVP. The level with the largest share (96%) of the orbital that ωB97X-D3(BJ)'s ion lacks is moved to ωB97M-V's vertical ionisation energy, as is any that lies above that, and the others keep Hartree–Fock's energies, which are often too deep. The rates depend strongly on those levels, so they're rougher than the peak. It's the total over all the ions that a collision gives, but leaves out excitation followed by autoionisation. Orbitals of like energies are listed together. Atoms beyond Ne have that basis uncontracted, and SBKJC core potentials, after Huo and Kim (Chem. Phys. Lett. 319, 576). Ionisation from those cores is left out.", "on_G₀W₀'s_levels": "The same sum, on ωB97X-D3(BJ)'s orbitals in that basis, with their binding energies from PySCF's G₀W₀ (density-fitted, by analytic continuation), and with no level moved. Each estimates a band of the photoelectron spectrum, without spin–orbit coupling, though beyond about 20 eV a real band often breaks up into satellites. Levels that DFT puts deeper than 40 eV only keep DFT's energies, and are marked so. A level's make-up is Löwdin's, in the free atoms' orbitals. Each spin has levels of its own, which only roughly stand for the ion's multiplets.", "dipole_and_polarisability": "ωB97M-V without its VV10 term, in PySCF, with all electrons in x2c-TZVPPall and diffuse functions. The polarisability is the electronic part alone, from the dipole in small static fields."}, "checks_against_measurements": ["On 13 measured peak cross sections of main-group molecules (etchants, CO2 and halides of Si, Ga, Ge and Sn), BEB on Hartree–Fock's levels is off by a mean of 1.54 Å² (20.6%), and it misses the limits that were set beforehand (20% in values, 50% in their differences, and 85% of those with the right sign). Its mean signed error is -9.8%, and its largest is 3.71 Å². Its differences between related molecules are 38% off, and 10 of the 11 that are clearly not zero have the right sign. On those 13, BEB on G₀W₀'s levels is off by 22.7%, and misses the limits too. On 7 more (alcohols, oxides of nitrogen and C2H2), which are too few to judge, the two are off by 12.5% and 20.6%, or 16.1% and 19.5% with a rough value for SiMe4.", "The rates, and the cross sections away from the peak, aren't checked.", "On 240 measured photoelectron bands up to 20 eV, of 50 small closed-shell molecules with no metal (matched in order), G₀W₀ is off by a mean of 0.24 eV (1.6%) and at most 1.0 eV, which passes the limit of 3% that was set beforehand. On 58 measured first bands of closed shells, many with heavy atoms, G₀W₀ is off by a mean of 0.15 eV (1.3%) and at most 0.5 eV, which passes the limit of 3% that was set beforehand. Radicals' aren't checked.", "On 16 measured polarisabilities (of hydrides, halides, three metallocenes and OsO4), ωB97M-V is off by a mean of 0.31 Å³ (3.6%), which passes the limit of 6% that was set beforehand, as do its trends. It had no case like this one, so this counts as unchecked."], "vertical_ionisation_energy_eV": {"ωB97M-V": 6.44, "PBE0-D3(BJ)": 6.4, "r²SCAN-D4": 6.31, "B2GP-PLYP-D3(BJ)": 6.27, "CCSD(T)": 6.32}, "Hartree–Fock_orbitals_[binding_eV,kinetic_eV,electrons]": [[7.5, 27.0, 1, "moved to the ionisation energy"], [8.7, 39.0, 1], [9.4, 40.3, 1], [10.1, 37.3, 1], [11.2, 29.8, 2], [11.9, 31.2, 1], [12.8, 37.4, 2], [13.9, 33.3, 4], [14.6, 27.4, 4], [15.2, 25.5, 1], [15.5, 25.5, 1], [16.0, 34.1, 2], [16.4, 32.4, 2], [16.8, 28.3, 2], [17.2, 26.9, 3], [17.4, 27.6, 1], [19.4, 30.1, 1], [20.1, 30.9, 1], [22.6, 38.7, 2], [24.1, 29.8, 2], [25.8, 36.9, 4], [32.2, 47.3, 2], [32.9, 44.0, 2], [306.0, 436.0, 8], [423.0, 601.9, 4]], "BEB_cross_section_Å²": {"8 eV": 0.333, "10 eV": 0.874, "12 eV": 1.69, "15 eV": 3.36, "20 eV": 7.32, "30 eV": 13.4, "50 eV": 18.3, "70 eV": 19.3, "100 eV": 18.7, "200 eV": 14.7, "500 eV": 8.56, "1000 eV": 5.17}, "its_peak": {"eV": 72, "Å²": 19.3}, "BEB_rate_coefficient_for_Maxwellian_electrons_m³_per_s": {"kT = 2 eV": {"value": 1.1e-15, "with_the_methods'_highest_and_lowest_ionisation_energies": [1.1e-15, 1.2e-15]}, "kT = 3 eV": {"value": 6e-15, "with_the_methods'_highest_and_lowest_ionisation_energies": [6e-15, 6.2e-15]}, "kT = 5 eV": {"value": 3e-14, "with_the_methods'_highest_and_lowest_ionisation_energies": [3e-14, 3.1e-14]}, "kT = 10 eV": {"value": 1.4e-13, "with_the_methods'_highest_and_lowest_ionisation_energies": [1.4e-13, 1.4e-13]}}, "on_G₀W₀'s_levels": {"G₀W₀_levels_[binding_eV,kinetic_eV,electrons,make-up]": [[6.6, 27.9, 1, "65% As 4p, 25% N 2p"], [7.9, 41.9, 1, "70% N 2p"], [8.4, 42.5, 1, "69% N 2p"], [9.2, 35.8, 1, "55% N 2p"], [9.9, 31.5, 1, "41% N 2p, 32% As 4p"], [10.6, 29.6, 1, "36% As 4p, 24% N 2p"], [11.1, 31.2, 1, "33% As 4p, 26% N 2p"], [12.0, 38.2, 2, "36% N 2p, 28% C 2p"], [13.1, 33.6, 4, "54% C 2p, 34% H 1s"], [13.9, 28.0, 4, "59% C 2p, 38% H 1s"], [14.4, 26.0, 2, "48% C 2p, 30% H 1s"], [14.8, 34.6, 2, "50% C 2p, 25% N 2p"], [15.2, 32.6, 2, "48% C 2p, 26% N 2p"], [15.5, 28.3, 3, "48% C 2p, 22% H 1s"], [15.9, 28.1, 3, "45% C 2p, 26% N 2p"], [17.9, 32.8, 2, "26% C 2p, 22% H 1s"], [20.1, 39.9, 2, "32% H 1s, 24% C 2s"], [21.2, 28.7, 2, "26% N 2p, 24% As 4s"], [22.9, 38.1, 4, "48% C 2s, 31% H 1s"], [27.5, 46.9, 3, "45% N 2s, 24% C 2s"], [28.0, 44.3, 1, "45% N 2s, 21% C 2s"], [280.0, 435.5, 8, "99% C 1s", "DFT's"], [392.0, 601.4, 4, "100% N 1s", "DFT's"]], "BEB_cross_section_Å²": {"8 eV": 0.279, "10 eV": 1.05, "12 eV": 2.13, "15 eV": 4.3, "20 eV": 9.06, "30 eV": 15.8, "50 eV": 21.0, "70 eV": 21.9, "100 eV": 21.0, "200 eV": 16.3, "500 eV": 9.43, "1000 eV": 5.68}, "its_peak": {"eV": 70, "Å²": 21.9}, "BEB_rate_coefficient_for_Maxwellian_electrons_m³_per_s": {"kT = 2 eV": 1.3e-15, "kT = 3 eV": 7.2e-15, "kT = 5 eV": 3.7e-14, "kT = 10 eV": 1.7e-13}, "agreement": "Its first level, at 6.62 eV, is 3% above ωB97M-V's vertical ionisation energy. Its peak is 13% above that on Hartree–Fock's levels, and its rate at kT = 3 eV is 22% above theirs."}, "in_ωB97M-V": {"dipole_moment_D": 0.64, "mean_polarisability_Å³": 16.0}, "atoms_in_ωB97X-D3(BJ)_Å": "As 0.000 0.000 0.000; C 1.882 1.966 0.624; N 1.608 0.845 -0.253; C 2.165 0.992 -1.585; H 2.970 2.067 0.790; H 1.514 2.929 0.215; H 1.408 1.805 1.605; H 1.820 1.922 -2.079; H 1.868 0.138 -2.210; H 3.268 1.022 -1.539; C -0.692 -2.367 -1.310; N 0.425 -1.526 -0.925; C 1.637 -2.263 -0.617; H -0.948 -3.119 -0.536; H -1.584 -1.750 -1.500; H -0.457 -2.913 -2.241; H 2.419 -1.571 -0.276; H 2.005 -2.788 -1.517; H 1.472 -3.021 0.175", "run_times": ["ωB97X-D3(BJ) relaxations of a neutral species, with its vibrations, and its single points in four functionals and with spin–orbit coupling, and its ions at that structure, its Hartree–Fock orbitals and its dipole in small fields, in PySCF (19 atoms): 967 s on 8 vCPUs (AMD EPYC).", "ωB97X-D3(BJ) single points of a neutral and its cation, with the neutral's Hartree–Fock orbitals and G0W0 levels, in PySCF (19 atoms): 257 s on 8 vCPUs (AMD EPYC)."]}